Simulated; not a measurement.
{"formula": "Ba2SnTe2S2", "space_group": "P2_1/m", "property": "electric field gradients and quadrupole couplings", "method": {"name": "r²SCAN+rVV10", "program": "dft", "known_error": "In our tests on 74 crystals, 83 quadrupole couplings of various elements lay typically 10% from the measured ones, and within 25% four times in five, though small ones can be far off."}, "notes": ["The gradients are for atoms at rest. Vzz is the tensor's principal value of largest size. A coupling is the size of eQVzz/h, for the isotope's tabulated quadrupole moment Q (Stone, IAEA, INDC(NDS)-0833, 2021). A site's number counts its element's sites in the structure's order.", "Spin–orbit coupling is left out, which can move the gradients at and beside Sn and Te. In our tests it moved some heavy elements' by next to nothing, and Bi's in Bi₂Se₃ by over half.", "The remaining notes are on the crystal's structure and ground state.", "Without spin–orbit coupling, a narrow gap in r²SCAN+rVV10 of a compound of Sb, Te, Hg or Tl can be too wide as well as too narrow."], "values": {"sites": {"Ba1": {"Vzz_1e21_V_per_m2": 6.47, "asymmetry": 0.63, "isotope": "137Ba", "quadrupole_coupling_size_MHz": 36.9, "highest_NQR_line_MHz": 19.7}, "Ba2": {"Vzz_1e21_V_per_m2": -4.7, "asymmetry": 0.79, "isotope": "137Ba", "quadrupole_coupling_size_MHz": 26.8, "highest_NQR_line_MHz": 14.7}, "Sn": {"Vzz_1e21_V_per_m2": 2.65, "asymmetry": 0.75}, "Te1": {"Vzz_1e21_V_per_m2": 54.0, "asymmetry": 0.04}, "Te2": {"Vzz_1e21_V_per_m2": 54.3, "asymmetry": 0.11}, "S": {"Vzz_1e21_V_per_m2": 11.5, "asymmetry": 0.1, "Vzz_axis": "towards a neighbouring Sn", "isotope": "33S", "quadrupole_coupling_size_MHz": 19.4, "highest_NQR_line_MHz": 9.69}}}, "structure": {"cell": {"a": 7.555, "b": 7.127, "c": 9.043, "beta": 107.29}, "sites": [["Ba", "2e", 0.1939, 0.25, 0.0459], ["Ba", "2e", 0.2152, 0.25, 0.5581], ["Sn", "2e", 0.7649, 0.25, 0.6876], ["Te", "2e", 0.5903, 0.25, 0.3791], ["Te", "2e", 0.6083, 0.25, 0.921], ["S", "4f", 0.0124, 0.0034, 0.2582]], "relaxed_in": "r²SCAN+rVV10", "starting_structure": "a guess, made by putting other elements into another crystal's structure, and relaxing or resizing it with learned potentials"}, "ground_state": {"method": "r²SCAN+rVV10", "program": "dft", "energy_above_hull_meV_per_atom": 0, "magnetic_order": "none"}, "notes_on_the_results": {"notes": ["Among the atoms of S, Vzz lies along 2 different directions.", "By Löwdin's projections, S's p orbital along the axis of Vzz holds 1.37 electrons, and the two across it 1.67 each on average. These counts move charge from anions to cations, so they compare only between sites with like neighbours, and to about 0.03 electron. In our tests such counts followed large changes of a gradient, but not always those of about 10%."]}, "run_times": {"this_property": ["r²SCAN+rVV10 single point with electric field gradients (14 atoms, 90 k-points): 13 s on 16 vCPUs (AMD EPYC).", "r²SCAN+rVV10 single point (14 atoms, 90 k-points): 15 s on 16 vCPUs (AMD EPYC).", "Together these used 7.5 vCPU-minutes."]}}